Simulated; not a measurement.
{"formula": "CoIn2Se4", "space_group": "I-42m", "property": "relaxed structure and formation energy", "method": {"name": "r²SCAN+rVV10", "program": "dft"}, "notes": ["A learned potential took the relaxation's first steps, and DFT finished it. No distortion of lower symmetry was looked for, except any that an order of spins or orbitals brings, so the crystal may be unstable against one.", "The hull is built from a list of measured and predicted phases of these elements, in the same method. Most of those were relaxed by a learned potential and then loosely by DFT, which in a few left the potential's cell as it was.", "In our tests the cohesive energies of 22 transition metals missed by 0.4 eV per atom on average, and a compound carries its elements' errors in proportion.", "The formation energy is relative to ferromagnetic fcc Co (lower in r²SCAN+rVV10 than its usual form), fcc In and trigonal Se.", "Its gap is called direct or indirect in the zone of the magnetic cell, which is twice as large as the crystal's primitive cell and folds its bands.", "Without a U, the gap in r²SCAN+rVV10 of a compound with moments on an open d shell can be several times too narrow.", "r²SCAN+rVV10 can choose the wrong magnetic order, or give one to a crystal that really has none."], "structure": {"cell": {"a": 5.773, "c": 11.208}, "sites": [["Co", "2a", 0, 0, 0], ["In", "4d", 0, 0.5, 0.25], ["Se", "8i", 0.2429, 0.2429, 0.3937]], "relaxed_in": "r²SCAN+rVV10", "before_relaxation": {"source": "a calculated one from the Open Quantum Materials Database", "space_group": "I-42m", "cell": {"a": 5.875, "c": 11.322}, "sites": [["Co", "2a", 0, 0, 0], ["In", "4d", 0, 0.5, 0.25], ["Se", "8i", 0.2495, 0.2495, 0.3947]]}}, "values": {"formation_energy_eV_per_atom": -0.567, "energy_above_hull_meV_per_atom": 0, "cohesive_energy_eV_per_atom": 3.58, "band_gap_eV": 1.35, "gap_is_direct": false, "least_direct_gap_eV": 1.48, "density_g_per_cm3": 5.37, "volume_Å3_per_atom": 26.68, "magnetic_order": "antiferromagnetic", "kind_of_order_is_decided_in_this_method": true, "net_moment_μB_per_formula_unit": 0.0, "dimensions_of_bonding": 3, "is_polar": false, "nearest_neighbours_Å": {"Co–Se": 2.41, "In–Se": 2.6}, "neighbours": {"Co": "4 Se at 2.41 Å [CoSe₄ tetrahedron, angles 104 to 121°]", "In": "4 Se at 2.60 Å [InSe₄ tetrahedron, angles 103 to 113°]", "Se": "1 Co at 2.41 Å and 2 In at 2.60 Å"}, "lowest_mixture_of_other_formulas": [{"formula": "In2Se3", "space_group": "I4_1/amd", "share_of_atoms": 0.714, "formation_energy_eV_per_atom": -0.674, "structure_is_by_analogy": true}, {"formula": "Co3Se4", "space_group": "Fd-3m", "share_of_atoms": 0.25, "formation_energy_eV_per_atom": -0.346, "structure_is_from": "the Materials Project"}, {"formula": "Co", "share_of_atoms": 0.036}], "energy_above_that_mixture_meV_per_atom": 0}, "notes_on_the_results": {"notes": ["Through its 4 Se, Co shares corners with 8 In. Through its 4 Se, In shares corners with 4 Co and 4 In (In–Se–In 103°).", "Another structure of this formula, one from the Materials Project in space group Fd-3m, lies 24 meV per atom above the crystal."], "on_the_method": {"known_error": "On compounds with a large volume per atom in our tests, it missed measured formation enthalpies by 0.06 eV per atom and volumes by 1.7% on average. Its competing phases and elements may have used any of our builds. Put on one zero, their energies agreed within 0.13 meV per atom in nine of ten, but about one magnetic run in fifty ended in another state."}}, "run_times": {"relaxation_and_ground_state": ["The learned potential PET-OMat, first guess at the structure, which DFT may not use (7 atoms): 9 s on 4 vCPUs (AMD EPYC).", "r²SCAN+rVV10 single point, 10 runs: from 7 s (7 atoms, 75 k-points, light settings) to 23 s (7 atoms, 256 k-points, spin-polarised) on 4 vCPUs (AMD EPYC), summing to 2.4 min.", "r²SCAN+rVV10 single point (14 atoms, 128 k-points, spin-polarised): 21 s on 16 vCPUs (AMD EPYC).", "r²SCAN+rVV10 relaxation (7 atoms, 5×5×5 k-mesh, spin-polarised, 5 steps): 10 s on 16 vCPUs (AMD EPYC).", "r²SCAN+rVV10 single point with band energies, 2 runs (14 atoms, 128 k-points, spin-polarised): 30 s (bands at 34 k-points) and 53 s (bands at 68 k-points) on 16 vCPUs (AMD EPYC).", "Together these used 40 vCPU-minutes."]}}